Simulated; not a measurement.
{"formula": "Mn6NiRh", "space_group": "P4/mmm", "property": "magnetic moments under pressure", "method": {"name": "r²SCAN, from cells of slightly less and more volume with the shape and atoms relaxed, at 0 K", "program": "dft", "known_error": "In our tests of r²SCAN on three strongly magnetic metals, the net moment's fall with pressure was within 12% of the measured one in two of them, but three times too small in YFe₂, and in 29 crystals whose d ln m/d ln V was 1 or more, another meta-GGA found no magnetic order in half, and typically differed by a factor of two in the rest."}, "notes": ["r²SCAN can give V, Cr or Mn moments that are too large, or that the real metal lacks, and may then make it far too soft. In one test, on ten metals in which a third or more of the atoms were of those elements and had at least 1 μB, three bulk moduli were 24 to 43% below the measured ones, and the rest within 18%.", "The remaining notes are on the crystal's structure and ground state.", "A non-collinear magnetic order, of which none was calculated, may be lower.", "r²SCAN can give a metal moments that are too large, or that the real one lacks, and can choose the wrong order.", "r²SCAN's large moments on Mn made several metals' volumes over 5% too large in our tests."], "structure": {"cell": {"a": 3.813, "c": 7.385}, "sites": [["Mn", "1a", 0, 0, 0], ["Mn", "1b", 0, 0, 0.5], ["Mn", "4i", 0, 0.5, 0.2429], ["Ni", "1c", 0.5, 0.5, 0], ["Rh", "1d", 0.5, 0.5, 0.5]], "relaxed_in": "r²SCAN", "starting_structure": "a guess, made by putting other elements into another crystal's structure, and relaxing or resizing it with learned potentials"}, "values": {"log_moment_slope_with_log_volume": 0.68, "hydrostatic_bulk_modulus_GPa": 115}, "ground_state": {"method": "r²SCAN", "program": "dft", "energy_above_hull_meV_per_atom": 18, "magnetic_order": "ferrimagnetic"}, "notes_on_the_results": {"notes": ["With 2% less and more volume (steps of 0.02 in ln V), and the shape and atoms relaxed, in the same magnetic order, the pressure changes by +2.41 and −2.17 GPa, which is a bulk modulus of 115 GPa. Each 1% of volume changes a by 0.35% and c by 0.31%.", "The integral of the spin density's size, which is 2.97 μB per atom, changes by −1.37% when squeezed and by +1.35% when stretched, so d ln m/d ln V is 0.68. The net moment changes by −0.059 and +0.072 μB per formula unit."]}, "run_times": {"this_property": ["r²SCAN relaxation in a fixed cell, 7 runs (8 atoms, 810 k-points, spin-polarised): from 6 s (1 step) to 28 s (2 steps) on 16 vCPUs, summing to 2.3 min."]}}